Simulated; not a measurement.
{"formula": "CeZrSe4", "space_group": "C2/m", "property": "refractive index and optical absorption", "method": {"name": "r²SCAN+rVV10 by independent particles, moved to HSE06's gap, without excitons, local fields, phonons or spin–orbit coupling", "program": "dft", "known_error": "In our tests on 54 crystals with direct gaps over 1.2 eV, it missed the refractive index measured below the gap by 3% on average, while Abbe numbers were about a quarter too high, and absorption near the edge was often only half the measured."}, "notes": ["The onsets share the error of HSE06's gap. In our three tests on gaps that end in an empty f level, HSE06 without spin–orbit coupling lay 0 to 1.1 eV above the measured optical gap.", "Coordinates of k are in the reciprocal axes of the conventional cell.", "The remaining notes are on the crystal's structure and ground state.", "r²SCAN leaves the 4f electron of trivalent Ce at the Fermi level, which can make an insulator a metal. A partly filled 4f shell has several states in r²SCAN, and a calculation can end in one that is up to 0.1 eV per atom above the lowest."], "caution": "Some of these results are doubtful; see the notes after them.", "values": {"refractive_index_at_long_wavelengths": 2.9, "electronic_permittivity": 8.43, "refractive_index_at_589_nm": 3.6, "refractive_index_at_589_nm_by_polarisation": {"perpendicular to the bc plane": 3.1, "along b": 3.77, "along c": 3.9}, "birefringence_at_long_wavelengths": 0.481, "birefringence_at_589_nm": 0.798, "abbe_number": null, "onset_of_direct_absorption_at_1_per_μm_eV": 1.92, "onset_above_band_gap_eV": 0.38, "onset_of_direct_absorption_at_10_per_μm_eV": 2.26, "direct_absorption_at_589_nm_per_μm": 5.0, "efficiency_of_an_ideal_solar_cell_0.5_μm_thick_by_direct_absorption_percent": 19.5}, "structure": {"cell": {"a": 12.551, "b": 3.994, "c": 6.986, "beta": 101.09}, "sites": [["Ce", "2a", 0, 0, 0], ["Zr", "2d", 0, 0.5, 0.5], ["Se", "4i", 0.1219, 0, 0.3885], ["Se", "4i", 0.3749, 0, 0.1433]], "relaxed_in": "r²SCAN+rVV10", "starting_structure": "a calculated one from the Alexandria database"}, "ground_state": {"method": "r²SCAN+rVV10", "program": "dft", "energy_above_hull_meV_per_atom": 130, "magnetic_order": "none"}, "notes_on_the_results": {"notes": ["Every transition is moved up by 0.96 eV, which makes the least direct gap 1.74 eV, as in HSE06. The band gap in HSE06 is 1.53 eV, and without phonons nothing is absorbed between the two.", "The transition across r²SCAN+rVV10's least direct gap, at a point near k = (0.22, 0, −0.34), is forbidden or nearly so: its Kane energy 2|p|²/m is under 0.01 eV. The first transition at that point whose mean Kane energy is 1 eV or more lies 1.58 eV higher.", "The polarisations' onsets lie close together: their spread, from where one reaches 1 per μm to where all do, is 0.05 eV.", "Up to 9 eV, the mean ε₂, smoothed by 0.1 eV, has peaks of 10 at 3.8 eV, 7.3 at 6.3 eV and 7.4 at 7.5 eV.", "Light of 589 nm lies above the direct gap, so the index there is the real part of a complex one, which we haven't tested and which can change fast with the wavelength. The mean index rises by 0.1230 from 656 to 486 nm, for an Abbe number of 21.2, which doesn't count, since the crystal absorbs at or near those wavelengths.", "Sunlight (AM1.5G) offers 27.8 mA/cm² above the band gap of 1.53 eV, of which a film 500 nm thick on a mirror, with no reflection at its front, absorbs 17.3 by direct transitions. With only the radiative loss of a perfect absorber with that gap, a film's efficiency would be 19.5%. That is as uncertain as the absorption near the edge.", "The shift exceeds the gap that it corrects, so the strength of the absorption near the edge is uncertain. Local fields would lower the index and the absorption most for light polarised perpendicular to its layers. In our tests on four layered semiconductors, that index less the one within the layers was 0.2 to 0.6 too high, so a large birefringence may be half the real one, and a small one many times too small or of the wrong sign. r²SCAN+rVV10 misplaces the f levels of Ce, so the transitions from or to them are unreliable.", "Spin–orbit coupling, which is left out, narrows the band gap by 0.07 eV, and may move the onsets by as much.", "The remaining notes are on the crystal's structure and ground state.", "At its size, the gap in r²SCAN+rVV10 is typically 20 to 40% too narrow, by our tests, and can be under half the real one.", "Its Ce comes out tetravalent, with no moment, which is doubtful in a compound without N, O, F or Cl: in our tests Ce was trivalent in all 30 such compounds that had a gap and a measured structure, though most of their formulas ask for that. So the real crystal, if it exists, may have moments on Ce, and then a narrower gap or none, whatever the method's usual error."]}, "run_times": {"this_property": ["HSE06 single point with band energies (6 atoms, 96 k-points, bands at 6 k-points): 48 min on 16 vCPUs (Intel Xeon).", "r²SCAN+rVV10 single point with independent-particle optics (6 atoms, 200 k-points, 100-point k-mesh for the optics, 92 bands, k·p interpolation between the k-points): 79 s on 4 vCPUs (Intel Xeon).", "r²SCAN+rVV10 single point with independent-particle optics (6 atoms, 200 k-points, 1 k-point for the optics, 28 empty bands): 45 s on 4 vCPUs (Intel Xeon).", "Together these used 13 vCPU-hours."]}}